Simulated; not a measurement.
{"formula": "RbPd2H", "space_group": "Fd-3m", "property": "spin–orbit splittings at the band edges", "method": {"name": "r²SCAN with spin–orbit coupling", "program": "dft", "known_error": "In our tests on 11 semiconductors with no atom heavier than tellurium, r²SCAN's split-off energies were typically 5% under the measured ones (in Carrier and Wei, arXiv:cond-mat/0403409), while its gaps are usually too narrow, and its spin splittings have had only one test against measurement (Sakano et al., arXiv:1205.3005)."}, "notes": ["The bands, and so the gap, were made self-consistent with spin–orbit coupling, with no atom moved.", "The crystal has an inversion, which with time reversal keeps every level twofold, so no band's spins are split.", "Coordinates of k are in the reciprocal axes of the conventional cell."], "values": {"r²SCAN_gap_without_the_coupling_eV": 0.59, "r²SCAN_gap_with_the_coupling_eV": 0.55, "valence_top_at": "Γ", "conduction_bottom_at": "near k = (0.61, 0.61, 0.01)", "valence_split_off_energy_eV": 0.1, "valence_spin_splitting_meV": 0, "valence_spin_splitting_coefficient_α_eV_Å": 0, "conduction_spin_splitting_meV": 0, "conduction_spin_splitting_coefficient_α_eV_Å": 0}, "structure": {"origin_choice": 2, "cell": {"a": 8.299}, "sites": [["Rb", "8a", 0.125, 0.125, 0.125], ["Pd", "16d", 0.5, 0.5, 0.5], ["H", "8b", 0.375, 0.375, 0.375]], "relaxed_in": "r²SCAN", "starting_structure": "a calculated one from the Alexandria database"}, "ground_state": {"method": "r²SCAN", "program": "dft", "energy_above_hull_meV_per_atom": 0, "magnetic_order": "none"}, "notes_on_the_results": {"notes": ["Without the coupling, the valence edge at Γ is a threefold level. With it, the edge there is fourfold, counting spins, and a twofold level lies 100 meV lower, which is the split-off energy.", "Without the coupling, the conduction edge isn't a threefold level that lies clear of the other bands, so it gets no split-off energy.", "The remaining notes are on the crystal's structure and ground state.", "At its size, the gap in r²SCAN is typically 20 to 40% too narrow, by our tests, and can be under half the real one."]}, "run_times": {"this_property": ["r²SCAN+SOC single point with band energies (8 atoms, 5×5×5 k-mesh, with a search for the band edges over many further k-points): 10 s on 16 vCPUs (Intel Xeon)."]}}